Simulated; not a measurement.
{"step": "Al(C2H5)2* + ZrBr4* → Al(C2H5)2Br* + ZrBr3*", "face": "D0₂₃-ZrAl₃(110)", "about": "Part of a network of reactions for the thermal atomic layer deposition of ZrAl3 on itself. The slab was cut from the crystal at rev-vdW-DF2's lattice (a = 4.007, c = 17.296 Å), and is 8.6 Å thick, with its lowest 57% of atoms held and Al outermost. In rev-vdW-DF2 it had the lowest surface energy of 26 endings of 5 low-index faces that aren't polar, each in its smallest cell, at chemical potentials midway between those of the film's equilibria with its two neighbouring solids. In rev-vdW-DF2's tests of this slab with Cl, CO and an adatom, a finer k-mesh than the energies' moved an energy of adsorption by up to 0.03 eV (1.9%), a wider cell (where the site was the same) by 0.01 eV (0.7%), and more held layers by 0.05 eV (3.6%), where the percentages are of those energies' mean size. The film is taken to be this form of the crystal, though it may grow in another, or be amorphous.", "method": "Plane-wave PAW DFT in our DFT code. rev-vdW-DF2 made the structures and vibrations, from starts that learned potentials proposed, and r²SCAN+rVV10, optB88-vdW and RPBE are single points on those structures. optB88-vdW is close kin to rev-vdW-DF2, so their agreement shows little, and RPBE has no dispersion, so it binds large fragments too weakly. A star marks what is adsorbed. Each fragment is alone in its cell on a clean face, where a film that grows is crowded and rough. Energies are electronic, with no zero-point energy unless they say so. The slab is Al110Zr30, with its lowest 80 atoms held, in a cell of 2.45 nm² by 27.5 Å, with a dipole correction. Its k-mesh is 2×2 shifted for structures and 2×2 shifted for energies, which are extrapolated from a Gaussian smearing of 0.2 eV. Each energy had a search for lower electronic states. rev-vdW-DF2's also tested for a magnet, and the other methods have spin only where it found one. Wavenumbers are with the slab held still, so by the reduced mass the stretch of a bond to one of its atoms is too low, by up to about half where that atom is much the lighter. Reactants and products are each at their lowest found, and apart, from runs that aren't among those timed here. For a metal complex that any cycle doses, a whole silane, H2, O2, O3 and N2O, that is only among the forms in which it lands from the gas. Atoms count as bonded within 1.22 times the sum of their covalent radii plus 0.1 Å, and hollows of different stacking aren't told apart.", "search": "The learned potential PET-MAD began 18 scans and 40 guesses with the bonds half made, and refined the lowest, which it also tried at 24 other places. Another learned potential climbed from 32 copies of the lowest tops. DFT tried 4 of the lowest paths, and a lower one may exist. Moves between sites and conformers are taken to be faster than the step. One calculator jumped between all these structures, which is the likely cause of any warning on its trajectory's energy.", "known_errors": ["Against 15 barriers of small molecules on Ru, Rh, Ir and NiAl, derived from measurements (three are those of functionals that match molecular beams, one of them RPBE), the mean absolute error was 0.41 eV (46% of the mean size) in rev-vdW-DF2, 0.50 (55%) in r²SCAN+rVV10, 0.35 (39%) in optB88-vdW and 0.16 (18%) in RPBE. On average rev-vdW-DF2 put the 7 from the gas 0.56 eV (77%) too low, the 5 splittings on the surface 0.29 eV (31%) too low and the 3 recombinations 0.28 eV (22%) too high. In rev-vdW-DF2, 29 differences between them of over 0.2 eV (0.87 on average) were 58% off, and 86% had the right sign. So rev-vdW-DF2 missed our pass mark (0.2 eV and 25%, with differences under 50% off and 85% right in sign). RPBE met it. Trends between faces are barely tested. No measured case had a halogen, a precursor or a large ligand, or was on Mo or a silicide.", "In all 26 whole reactions that were checked against tabulated enthalpies (of metal halides, carbonyls and RuO₄), all four methods put the way from the gaseous precursor to the film too far uphill, by a mean 1.6 to 1.9 eV a molecule (47% to 57% of the mean size). Their spread doesn't show this error, and how it's shared among the steps is unknown.", "A random 162 steps were searched again on PET-MAD alone, about three times as hard and from another seed. In rev-vdW-DF2 its top was over 0.1 eV lower (about 14% of a typical barrier) in 24, and that much higher in 11. Only 10 of the lower ones were converged saddles that lead to the products, and those were at most 0.5 eV lower.", "As a test of the program alone, VASP made r²SCAN+rVV10 single points on the same structures for 1099 steps of smaller fragments without spin. Its barriers differed from our DFT code's by a mean 0.004 eV (0.6% of their mean size), and by at most 0.03."], "outcome": "The top is a saddle that was converged on DFT's forces, with a negative curvature along its mode. DFT relaxations from its two sides gave the structures before and after it. Those could stop at 0.05 eV/Å, so either may be a shelf and no true minimum.", "rates": {"about": "By transition-state theory, at kT/h over the highest in free energy of the top and the two sides, with no tunnelling, diffusion or count of equivalent paths. Where two fragments meet, a constant is per site, and is to be multiplied by both coverages. The adsorbate's atoms vibrate harmonically on a rigid slab, with imaginary modes and those under 50 cm⁻¹ raised to that, which understates the entropy of what is loosely bound.", "°C": [200, 300, 400], "backward": {"rev-vdW-DF2_zero_point_change_to_the_top_eV": 0.0, "rev-vdW-DF2_prefactor_over_the_top_at_300_°C_per_s": "1.5e+12", "log10_rate_constant_per_s": {"rev-vdW-DF2": [10.7, 10.9, 11.1], "r²SCAN+rVV10": [10.8, 11.0, 11.2], "optB88-vdW": [10.7, 10.9, 11.1], "RPBE": [10.6, 10.9, 11.1], "range": [0.2, 0.1, 0.1], "range_without_RPBE": [0.1, 0.1, 0.1]}}}, "in_rev-vdW-DF2": {"apart": {"ZrBr4*": "Zr to 4 Al and 1 Zr; Br to 1 Al (×4)", "Al(C2H5)2Br*": "Al to 3 Al and 1 Zr; Br to 1 Al; C to 1 Al", "ZrBr3*": "Zr to 4 Al and 1 Zr; Br to 1 Al (×3)"}, "along_the_path": {"before": {"eV_against_the_top_on_the_structures_mesh": -0.42, "parting_Zr16–Br18_Å": 2.69, "forming_Al1–Br18_Å": 4.98, "bonded": "Al to 3 Al and 1 Zr; C to 1 Al; Zr to 4 Al and 1 Zr; Br to 1 Al (×4)"}, "top": {"eV_against_the_top_on_the_structures_mesh": 0.0, "parting_Zr16–Br18_Å": 4.42, "forming_Al1–Br18_Å": 3.14, "bonded": "Al to 3 Al and 1 Zr; C to 1 Al; Zr to 4 Al and 1 Zr; Br to 1 Al (×4)"}, "after": {"eV_against_the_top_on_the_structures_mesh": -0.14, "parting_Zr16–Br18_Å": 5.08, "forming_Al1–Br18_Å": 2.61, "bonded": "Al to 3 Al and 1 Zr; C to 1 Al; Zr to 4 Al and 1 Zr; Br to 1 Al (×3)"}}, "at_the_top": {"bonds_to_the_slab_Å": {"Al1–Al(s)": [2.67, 2.97, 2.98], "Al1–Zr(s)": [2.81], "C9–Al(s)": [2.18], "Zr16–Zr(s)": [2.99], "Zr16–Al(s)": [3.06, 3.11, 3.16, 3.23], "Br17–Al(s)": [2.62], "Br18–Al(s)": [2.47], "Br19–Al(s)": [2.69], "Br20–Al(s)": [2.94]}, "own_bonds_Å": {"Al1–C2": 1.99, "C2–C5": 1.53, "Al1–C9": 2.26, "C9–C12": 1.53, "Zr16–Br17": 2.65, "Zr16–Br19": 2.63, "Zr16–Br20": 2.56}, "bader_charge_e": -1.77, "bader_charges_e": {"Al1": 1.13, "C2": -0.65, "C5": 0.04, "C9": -0.85, "C12": 0.02, "Zr16": 1.38, "Br17": -0.69, "Br18": -0.77, "Br19": -0.67, "Br20": -0.61}, "work_function_eV": {"clean": 4.21, "with_it": 4.24}, "d_band_centre_of_the_bonded_atoms_when_clean_eV": 1.24, "largest_move_of_a_slab_atom_Å": 0.23, "wavenumbers_cm-1": "42i 25 32 37 47 50 63 66 67 69 73 82 92 93 114 120 141 143 154 173 191 205 206 217 230 240 247 329 377 491 554 576 861 896 928 934 973 996 1155 1167 1184 1211 1359 1362 1376 1382 1427 1441 1447 1457 2871 2872 2909 2912 2921 2929 2967 2979 2983 3003", "structure_Å": "Al1 0.00 0.00 1.28; C2 -0.74 0.93 2.88; H3 -1.84 0.93 2.76; H4 -0.44 1.98 2.74; C5 -0.36 0.48 4.30; H6 0.73 0.49 4.45; H7 -0.72 -0.54 4.52; H8 -0.80 1.14 5.06; C9 0.16 -2.12 2.07; H10 0.72 -1.47 2.78; H11 0.84 -2.99 2.03; C12 -1.19 -2.53 2.66; H13 -1.92 -1.71 2.66; H14 -1.09 -2.88 3.70; H15 -1.64 -3.35 2.08; Zr16 7.22 1.24 1.55; Br17 7.21 -1.17 2.65; Br18 2.90 0.68 2.29; Br19 9.62 1.84 2.42; Br20 6.03 3.31 2.47; Zr(s) 0.04 0.44 -1.50; Al(s) 2.24 1.50 0.05; Al(s) 0.14 -2.28 -0.10; Al(s) -2.37 -0.72 -0.37; Zr(s) 7.06 1.03 -1.43; Al(s) 4.77 -0.11 -0.06; Al(s) 7.15 -1.54 0.05; Al(s) 6.95 3.74 -0.29; Al(s) 9.50 2.21 -0.23"}}, "notes": ["Al(C2H5)2* has no energy, as it relaxed to Al(C2H5)* + C2H5*.", "Whatever has over nine atoms other than H is in a wider cell than the rest. Each energy is taken against its own cell's clean slab."], "run_times": ["a search for a fragment's poses with the learned potential PET-MAD (155 atoms): 2,174 s on 16 vCPUs (Intel Xeon).", "a search for a step's saddles with the learned potential PET-MAD (160 atoms): 5,041 s on 16 vCPUs (AMD EPYC).", "rev-vdW-DF2 search for a saddle and its ends in our DFT code, with the learned potential PET-MAD choosing the steps, 2 runs (160 atoms): 749 to 4,193 s each on 16 vCPUs (Intel Xeon).", "rev-vdW-DF2 relaxation of a slab in our DFT code (140 atoms): 65 s on 16 vCPUs (AMD EPYC).", "rev-vdW-DF2 single point on a slab in our DFT code, with a search for lower electronic states, 3 runs (140 to 160 atoms): 54 to 576 s each on 16 vCPUs (AMD EPYC).", "r²SCAN+rVV10 single point on a slab in our DFT code, with a search for lower electronic states, 2 runs (140 to 160 atoms): 196 to 318 s each on 16 vCPUs (AMD EPYC, Intel Xeon).", "optB88-vdW single point on a slab in our DFT code, with a search for lower electronic states, 2 runs (140 to 160 atoms): 87 to 160 s each on 16 vCPUs (Intel Xeon).", "RPBE single point on a slab in our DFT code, with a search for lower electronic states, 2 runs (140 to 160 atoms): 33 to 73 s each on 16 vCPUs (AMD EPYC).", "searches for saddles and their ends with a learned potential, and not DFT (160 atoms): 35 s on one shared H100.", "rev-vdW-DF2 force constants of an adsorbate by finite differences in our DFT code, 4 runs (160 atoms): 1,979 to 3,388 s each on 16 vCPUs (Intel Xeon)."]}